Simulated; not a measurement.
{"formula": "VFeCoNi", "space_group": "Pmmm", "property": "optical response and colour of a metal", "method": {"name": "r²SCAN", "program": "dft", "known_error": "In our tests on 21 metals, its reflectance near 633 nm missed the measured one by 4 percentage points in the median, but by 19 to 28 in copper, TiN and AuAl₂, and in an earlier test by 38 in VN."}, "notes": ["The spectrum is that of independent particles, without local fields or spin–orbit coupling. The free electrons' damping isn't calculated, but taken as 0.1 eV. The transitions between bands are smeared by 0.1 eV, and their lifetimes, which would smooth peaks and dips, are left out.", "A reflectance is a flat surface's at normal incidence, and the colour is that of its mirror reflection in daylight. They and ε are means over polarisations. The film is free-standing and has that mean ε, and the sunlight is AM1.5G. The sphere is far smaller than the wavelength, and a value for a range is a mean over photon energy. The dip is the lowest clear local minimum from 390 to 750 nm, and its place is only rough.", "These are the figures of the magnetic order that is given, and can change much with that order. The plasma energy and colour can be far off if the moments are false.", "The lowest plasmon is taken as the first energy at which ε₁ rises through zero with an ε₂ under 2, or under 5 if that zero is sharp. The strongest peak of energy loss can lie far higher. Over 8 eV ε₁ often grazes zero, so the plasmon can be many eV wide, and another zero could have counted. Its energy hasn't been tested against measurement.", "The remaining notes are on the crystal's structure and ground state.", "r²SCAN puts the magnetic metals Cr, Fe and Co too low in energy beside many of their compounds, so one that has been made can seem unstable, most of all where that element is among its competing phases.", "r²SCAN can give a metal moments that are too large, or that the real one lacks, and can choose the wrong order."], "structure": {"cell": {"a": 3.584, "b": 3.532, "c": 3.57}, "sites": [["V", "1a", 0, 0, 0], ["Fe", "1d", 0.5, 0, 0.5], ["Co", "1f", 0.5, 0.5, 0], ["Ni", "1g", 0, 0.5, 0.5]], "relaxed_in": "r²SCAN", "starting_structure": "a calculated one from the Alexandria database"}, "values": {"unscreened_plasma_energy_of_free_electrons_eV": 4.04, "least_unscreened_plasma_energy_over_polarisations_eV": 3.68, "polarisation_of_plasmon_and_onset": "along a", "lowest_plasmon_eV": 13.02, "interband_onset_eV": null, "reflectance_percent": {"450 nm": 62, "550 nm": 68, "633 nm": 66, "650 nm": 66}, "permittivity_at_633_nm": {"ε1": 3.1, "ε2": 49}, "dip_in_reflectance": {"wavelength_nm": 440, "reflectance_percent": 62}, "interband_ε2": {"0.5 eV": 42, "0.75 eV": 35, "1 eV": 28, "1.25 eV": 34, "1.5 eV": 41, "2 eV": 48, "3 eV": 26, "5 eV": 7.1}, "colour_CIELAB": {"L*": 85, "a*": -2, "b*": 3, "C*": 4}, "sunlight_absorbed_by_an_opaque_piece_percent": 37, "daylight_through_a_10_nm_film_percent": 9, "width_of_hyperbolic_range_eV": 0.0, "absorption_of_a_small_sphere_in_water_um2_per_um3": {"400 to 700 nm": 8.0, "700 to 1350 nm": 2.5}, "mean_interband_ε2_from_800_to_2500_nm": 35}, "ground_state": {"method": "r²SCAN", "program": "dft", "energy_above_hull_meV_per_atom": 83, "magnetic_order": "ferrimagnetic"}, "notes_on_the_results": {"notes": ["The free electrons' plasma energy is 4.04 eV (4.4 along a, 3.7 along b and 4.0 along c). The plasmon is given for light polarised along a, where the crystal conducts best. That polarisation's ε₁ first rises through zero at 0.74 eV, but with an ε₂ of 36 that is too damped to count as a plasmon. The lowest zero that is sharp, or has little loss, is the plasmon at 13.02 eV.", "Up to 8 eV, the mean ε₂ of the transitions between bands has local peaks of 52 at 1.8 eV and 4.6 at 7.0 eV. For light polarised along a, the ε₂ of the transitions between bands is already over 1 at 0.3 eV, the lowest energy that is looked at, so no onset is given. A clear window, in which it stays under 1 just above the plasmon, is looked for only where the plasmon lies under 5 eV.", "At 633 nm, depending on the polarisation, it reflects 65% along a, 67% along b and 66% along c, a contrast of 2 points.", "The absorption of a small sphere of it in water has no strong, clear peak between 0.5 and 5 eV, but rises to 69 μm² per μm³ by 5 eV. The sphere's plasmon needs ε₁ near −3.5 and a small ε₂.", "From 0.51 eV to 0.74 eV, ε₁ is negative for one polarisation and positive for another. But to count as hyperbolic it has to be larger in size than ε₂ in both, and no such range is 0.05 eV wide. Within that stretch it comes nearest at 0.63 eV, where ε is −10 + 42i along a, 9.7 + 43i along b and −3.3 + 58i along c."]}, "run_times": {"this_property": ["r²SCAN single point with independent-particle optics (4 atoms, 4,394 k-points, 70 bands, k·p interpolation between the k-points, spin-polarised): 94 s on 16 vCPUs (AMD EPYC)."]}}